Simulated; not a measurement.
{"formula": "Mg5Ga2As6", "space_group": "Pbam", "property": "electric field gradients and quadrupole couplings", "method": {"name": "r²SCAN", "program": "dft", "known_error": "In our tests on 74 crystals, 83 quadrupole couplings of various elements lay typically 10% from the measured ones, and within 25% four times in five, though small ones can be far off."}, "notes": ["The gradients are for atoms at rest. Vzz is the tensor's principal value of largest size. A coupling is the size of eQVzz/h, for the isotope's tabulated quadrupole moment Q (Stone, IAEA, INDC(NDS)-0833, 2021). A site's number counts its element's sites in the structure's order."], "caution": "Some of these results are doubtful; see the notes after them.", "values": {"sites": {"Mg1": {"Vzz_1e21_V_per_m2": -1.57, "asymmetry": 0.45, "isotope": "25Mg", "quadrupole_coupling_size_MHz": 7.53, "highest_NQR_line_MHz": 2.18}, "Mg2": {"Vzz_1e21_V_per_m2": -0.4, "asymmetry": 0.89, "isotope": "25Mg", "quadrupole_coupling_size_MHz": 1.9, "highest_NQR_line_MHz": 0.512}, "Mg3": {"Vzz_1e21_V_per_m2": 1.15, "asymmetry": 0.15, "isotope": "25Mg", "quadrupole_coupling_size_MHz": 5.55, "highest_NQR_line_MHz": 1.66}, "Ga": {"Vzz_1e21_V_per_m2": 1.57, "asymmetry": 0.72, "isotope": "69Ga", "quadrupole_coupling_size_MHz": 6.49, "highest_NQR_line_MHz": 3.52}, "As1": {"Vzz_1e21_V_per_m2": -8.97, "asymmetry": 0.94, "Vzz_axis": "along a", "isotope": "75As", "quadrupole_coupling_size_MHz": 67.5, "highest_NQR_line_MHz": 38.4}, "As2": {"Vzz_1e21_V_per_m2": 25.1, "asymmetry": 0.64, "Vzz_axis": "towards a neighbouring As", "isotope": "75As", "quadrupole_coupling_size_MHz": 189, "highest_NQR_line_MHz": 101}, "As3": {"Vzz_1e21_V_per_m2": 9.6, "asymmetry": 0.15, "Vzz_axis": "towards a neighbouring Ga", "isotope": "75As", "quadrupole_coupling_size_MHz": 72.2, "highest_NQR_line_MHz": 36.3}}}, "structure": {"cell": {"a": 10.759, "b": 12.343, "c": 4.007}, "sites": [["Mg", "2a", 0, 0, 0], ["Mg", "4g", 0.1111, 0.2465, 0], ["Mg", "4g", 0.2075, 0.4846, 0], ["Ga", "4h", 0.1382, 0.7032, 0.5], ["As", "4g", 0.1366, 0.8173, 0], ["As", "4h", 0.0546, 0.4111, 0.5], ["As", "4h", 0.1644, 0.0972, 0.5]], "relaxed_in": "r²SCAN", "starting_structure": "a guess, made by putting other elements into another crystal's structure, and relaxing or resizing it with learned potentials"}, "ground_state": {"method": "r²SCAN", "program": "dft", "energy_above_hull_meV_per_atom": 108, "magnetic_order": "none"}, "notes_on_the_results": {"notes": ["By Löwdin's projections, As1's p orbital along the axis of Vzz holds 1.65 electrons, and the two across it 1.33 each on average; As2's p orbital along the axis of Vzz holds 1.06 electrons, and the two across it 1.53 each on average; As3's p orbital along the axis of Vzz holds 1.36 electrons, and the two across it 1.63 each on average. These counts move charge from anions to cations, so they compare only between sites with like neighbours, and to about 0.03 electron. In our tests such counts followed large changes of a gradient, but not always those of about 10%.", "At Mg1, Mg2, Mg3 and Ga, a coarser mesh of k-points may change the gradient by up to a quarter, or by 0.04 × 10²¹ V/m² where it is small.", "Where the asymmetry is near 1, Vzz's sign and axis say little.", "The remaining notes are on the crystal's structure and ground state.", "The ground state's bands, in r²SCAN, touch or overlap only slightly, and that functional can close a real gap."]}, "run_times": {"this_property": ["r²SCAN single point with electric field gradients, 2 runs (26 atoms): 20 s (96 k-points) and 45 s (216 k-points) on 16 vCPUs.", "r²SCAN single point (26 atoms, 162 k-points): 21 s on 16 vCPUs (AMD EPYC).", "Together these used 23 vCPU-minutes."]}}